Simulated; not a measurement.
{"formula": "K2BaSn2S4", "space_group": "C2/m", "property": "relaxed structure and formation energy", "method": {"name": "r²SCAN+rVV10", "program": "dft"}, "notes": ["A learned potential took the relaxation's first steps, and DFT finished it. No distortion of lower symmetry was looked for, except any that an order of spins or orbitals brings, so the crystal may be unstable against one.", "The values with spin–orbit coupling rest on a further run, with no atom moved. All the others leave it out.", "The hull is built from a list of measured and predicted phases of these elements, in the same method. Most of those were relaxed by a learned potential and then loosely by DFT, which in a few left the potential's cell as it was.", "A label such as S1 counts that element's sites, in the structure's order.", "The formation energy is relative to bcc K, bcc Ba, grey Sn and orthorhombic S₈.", "Our list of phases has no other structure of this formula, so none was compared."], "caution": "Some of these results are doubtful; see the notes after them.", "values": {"formation_energy_eV_per_atom": -1.231, "energy_above_hull_meV_per_atom": 81, "cohesive_energy_eV_per_atom": 3.82, "band_gap_eV": 1.02, "gap_is_direct": false, "least_direct_gap_eV": 1.1, "density_g_per_cm3": 3.64, "volume_Å3_per_atom": 29.47, "magnetic_order": "none", "formation_energy_with_spin_orbit_eV_per_atom": -1.227, "band_gap_with_spin_orbit_eV": 1.0, "least_direct_gap_with_spin_orbit_eV": 1.08, "dimensions_of_bonding": 3, "is_polar": false, "nearest_neighbours_Å": {"Sn–S": 2.51, "Ba–S": 3.06, "K–S": 3.23}, "neighbours": {"K": "7 S at 3.23 to 3.69 Å and 1 Sn at 3.40 Å", "Ba": "6 S (2 at 3.06 and 4 at 3.15 Å) [BaS₆ octahedron, angles 81 to 99°]", "Sn": "3 S (1 at 2.51 and 2 at 2.66 Å) and 2 Sn at 3.20 Å [SnS₃, with angles of 101 and 103°]", "S1": "2 Sn at 2.66 Å (101° apart), 1 Ba at 3.06 Å and 3 K (1 at 3.23 and 2 at 3.69 Å)", "S2": "1 Sn at 2.51 Å, 2 Ba at 3.15 Å and 4 K (2 at 3.35 and 2 at 3.57 Å)"}, "shortest_distances_of_other_pairs_Å": {"K–K": 3.75, "Ba–Sn": 3.92, "K–Ba": 3.94}, "lowest_mixture_of_other_formulas": [{"formula": "K3SnS3", "space_group": "P2_1/c", "share_of_atoms": 0.518, "formation_energy_eV_per_atom": -1.217, "structure_is_by_analogy": true}, {"formula": "BaSnS2", "space_group": "P2_1/c", "share_of_atoms": 0.444, "formation_energy_eV_per_atom": -1.53, "structure_is_from": "the Materials Project"}, {"formula": "Sn", "share_of_atoms": 0.037}], "energy_above_that_mixture_meV_per_atom": 81}, "structure": {"cell": {"a": 17.812, "b": 4.106, "c": 8.221, "beta": 118.1}, "sites": [["K", "4i", 0.1132, 0, 0.5425], ["Ba", "2a", 0, 0, 0], ["Sn", "4i", 0.3012, 0, 0.9394], ["S", "4i", 0.1916, 0, 0.2593], ["S", "4i", 0.4461, 0, 0.2167]], "relaxed_in": "r²SCAN+rVV10", "before_relaxation": {"source": "a calculated one from the Alexandria database", "space_group": "C2/m", "cell": {"a": 18.773, "b": 4.264, "c": 8.21, "beta": 102.83}, "sites": [["K", "4i", 0.1449, 0, 0.6093], ["Ba", "2a", 0, 0, 0], ["Sn", "4i", 0.3085, 0, 0.9309], ["S", "4i", 0.1578, 0, 0.2395], ["S", "4i", 0.4168, 0, 0.1736]]}}, "notes_on_the_results": {"notes": ["The crystal's relaxation moved far from the starting structure.", "Through its 6 S, Ba shares edges with 2 Ba and 4 Sn. Through its 3 S, Sn shares edges with 2 Ba, and corners with 2 Sn (Sn–S–Sn 101°). That count leaves out K.", "No moments survive from a start with parallel spins.", "The band gap is indirect, from a point near k = (0.01, 0.1, 0.02) to Γ. At their nearest, the two edges' k-points lie 0.15 Å⁻¹ apart. The least direct gap lies at Γ. Here k is in the reciprocal axes of the conventional cell.", "At its size, the gap in r²SCAN+rVV10 is typically 20 to 40% too narrow, by our tests, and can be under half the real one."], "on_the_method": {"known_error": "On compounds with a large volume per atom in our tests, it missed measured formation enthalpies by 0.06 eV per atom and volumes by 1.7% on average. Its competing phases and elements may have used any of our builds. Put on one zero, their energies agreed within 0.13 meV per atom in nine of ten, but about one magnetic run in fifty ended in another state."}}, "run_times": {"relaxation_and_ground_state": ["The learned potential PET-MAD, first guess at the structure, which DFT may not use (9 atoms): 12 s on 4 vCPUs (Intel Xeon).", "r²SCAN+rVV10 single point, 3 runs (9 atoms): from 4 s (24 k-points) to 21 s (135 k-points) on 4 vCPUs (Intel Xeon), summing to 36 s.", "r²SCAN+rVV10 relaxation, 2 runs (9 atoms): 7 s (40 k-points, 6 steps) and 11 s (36 k-points, 12 steps) on 16 vCPUs (Intel Xeon).", "r²SCAN+rVV10 single point with band energies (9 atoms, 40 k-points, bands at 86 k-points): 3 s on 16 vCPUs (AMD EPYC).", "r²SCAN+rVV10 single point with band energies, 3 runs (9 atoms, 40 k-points): from 13 s to 15 s (both of those: bands at 15 k-points) on 4 vCPUs (Intel Xeon), summing to 42 s.", "r²SCAN+rVV10+SOC single point with band energies (9 atoms, 24 k-points, bands at 12 k-points): 5 s on 16 vCPUs (Intel Xeon).", "Together these used 13 vCPU-minutes."]}}